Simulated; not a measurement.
{"formula": "SrAu11Sn", "space_group": "C2/m", "property": "Bader charges", "method": {"name": "r²SCAN, with Bader's analysis of the density", "program": "our DFT code", "known_error": "In our tests on over 100 crystals, our DFT code's and VASP's mean charges of an element differed by 0.01 e in the median, and by about 0.3 e at most, in perchlorates, where our DFT code's match a calculation with all the electrons."}, "notes": ["Sites are numbered by element in the order of the structure's list, and are given only where an element's atoms differ by 0.05 e or more.", "A Bader charge is not an oxidation state: in a salt it's usually smaller, and in an alloy it also counts how the atoms share the space.", "Our own script averages the atoms' charges, and gives any maximum of the density on a bond between two like atoms of a non-metal or metalloid to those atoms.", "Electrons between the atoms, as in an electride, count as an atom's unless the density has a maximum there.", "The values leave out spin–orbit coupling."], "structure": {"cell": {"a": 5.564, "b": 12.971, "c": 7.499, "beta": 107.54}, "sites": [["Sr", "2a", 0, 0, 0], ["Au", "2c", 0, 0, 0.5], ["Au", "4e", 0.25, 0.25, 0], ["Au", "8j", 0.0832, 0.3925, 0.212], ["Au", "8j", 0.1305, 0.1825, 0.3457], ["Sn", "2d", 0, 0.5, 0.5]], "relaxed_in": "r²SCAN", "starting_structure": "a calculated one from the Alexandria database"}, "values": {"mean_charges_e": {"Sr": 1.52, "Au": -0.22, "Sn": 0.87}, "charges_of_unlike_sites_e": {"Au1": -0.3, "Au2": -0.14, "Au3": -0.28, "Au4": -0.17}, "mean_basin_volumes_Å3": {"Sr": 18.4, "Au": 20.2, "Sn": 17.1}}, "ground_state": {"method": "r²SCAN", "program": "our DFT code", "energy_above_hull_meV_per_atom": 35, "magnetic_order": "none"}, "run_times": {"this_property": ["Our DFT code, r²SCAN single point with Bader charges (13 atoms, 375 k-points): 33 s on 16 vCPUs (AMD EPYC)."]}}